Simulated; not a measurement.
{"formula": "Ag2CrF6", "space_group": "P4_2/mnm", "property": "magnetic ground state among collinear orders", "method": {"name": "r²SCAN+U (U = 1 eV on Cr)", "program": "dft", "known_error": "On oxides and halides with a U in our tests, it told rightly whether a magnet has a net moment or is an antiferromagnet in 158 of 184, missed measured ordered moments by 0.3 μB on average, and gave an order to 10 of 11 that really have none. Its competing phases and elements may have used any of our builds. Put on one zero, their energies agreed within 0.13 meV per atom in nine of ten, but about one magnetic run in fifty ended in another state."}, "notes": ["The moments are spins alone, and a site's is that within a sphere whose radius is about 0.4 of its atom's shortest bond.", "A label such as F2 counts that element's sites, in the structure's order.", "The polarisation is averaged over about 0.1 eV."], "caution": "Some of these results are doubtful; see the notes after them.", "structure": {"cell": {"a": 4.976, "c": 10.218}, "sites": [["Ag", "4e", 0, 0, 0.3383], ["Cr", "2a", 0, 0, 0], ["F", "4f", 0.2669, 0.2669, 0], ["F", "8j", 0.3185, 0.3185, 0.3612]], "relaxed_in": "r²SCAN+U (U = 1 eV on Cr)", "starting_structure": "a calculated one from the Open Quantum Materials Database"}, "values": {"magnetic_order": "ferrimagnetic", "kind_of_order_is_decided_in_this_method": true, "net_moment_μB_per_formula_unit": 2.0, "magnetisation_T": 0.18, "site_moments_μB": {"Ag": -0.27, "Cr": 2.26, "F2": -0.04}, "spin_polarisation_at_fermi_level_percent": 100, "whole_band_gap_of_the_insulating_spin_eV": 3.8, "list_of_orders": [{"order": "parallel spins on Cr with Ag opposed", "energy_meV_per_magnetic_atom": 0}, {"order": "spins opposed in half of the Cr–Cr pairs at 4.98 Å and 1/4 at 6.20 Å", "energy_meV_per_magnetic_atom": 23}, {"order": "spins opposed in half of the Cr–Cr pairs at 4.98 Å and half at 6.20 Å", "energy_meV_per_magnetic_atom": 51}, {"order": "spins opposed in all of the Cr–Cr pairs at 4.98 Å and half at 6.20 Å", "energy_meV_per_magnetic_atom": 75}]}, "ground_state": {"method": "r²SCAN+U", "program": "dft", "energy_above_hull_meV_per_atom": 17}, "notes_on_the_results": {"notes": ["By their coarse meshes of k-points, the list's energies can be several meV off.", "This is the lowest state found from 16 collinear starts. The list's distances and energies, per Cr, are from rougher runs with fewer k-points, on the structure relaxed from parallel spins. With the two compared states relaxed and with the full k-points, the best other state of short period whose large spins aren't parallel (spins opposed in half of the pairs at 4.98 Å and half at 6.20 Å) lies 34 meV per Cr higher. An order that turns over less often, as with two layers up and two down, or unevenly, as with one spin in four, lies closer to parallel spins, at +22 meV per Cr with the full k-points, but isn't counted as the best other state. The list leaves out further states, from +56 up.", "The best other state, which lay at +56 meV per Cr in the rougher runs, has relaxed into a structure that differs from the ground state's by a strain of up to 2.1% and shifts of up to 0.29 Å. A start with parallel spins that is relaxed from there reaches no clearly lower form.", "The electrons with a U may settle in several states, and this is the lowest that a search found in this cell. A run that starts from free atoms' orbitals, with high parallel spins, ends instead in another metallic state. That lies 15 meV per atom above the lowest state that a search of the orbitals finds, with both on a starting guess that a learned potential had relaxed and DFT hadn't.", "It is a half-metal, with its gap in the minority spin.", "The crystal comes out as a metal with its U, which suits insulators: a U favours moments, and an order of charges or orbitals that would open a gap can be missed."]}}